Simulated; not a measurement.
{"material": "amorphous Si₀.₈Tm₀.₂O₁.₉ on Si", "family": "amorphous insulators on silicon, germanium and other cubic channels", "design": {"channel": "Si", "host": "Si", "guest": "Tm", "share": 0.2, "nitrogen": 0}, "what": "one periodic stack of amorphous Si₀.₈Tm₀.₂O₁.₉ and Si(001), with two interfaces", "formula": "Tm8O92Si120", "method": "A stack is periodic, with two abrupt interfaces on Si(001), and has no native oxide, interlayer, hydrogen or fixed charge. The insulator has just enough extra anions to take the electrons of the faces' cut bonds. The insulator was melted and quenched between the faces by the learned potential PET-MAD, with every mass set to 25 u, under restraints that keep the channel whole, its back bonds free of anions, the anions apart and the film unpolarised. Then r²SCAN relaxed it for up to about eight steps at one k-point, with the channel's inner planes held, and lined up the two sides by the potentials at their atoms. The insulator's edges are medians over 6 cells of the glass alone, which PET-MAD quenched and r²SCAN relaxed. They are from PBE0 with 1/ε∞ of exact exchange, in one snapshot of PET-MAD's zero-point and 300 K vibrations. The channel's edges are HSE06's at r²SCAN's lattice, with the valence edge raised as spin–orbit coupling raises r²SCAN's. The code is our DFT code, but for the channel's lattice and spin–orbit shift and the glass's ε∞, which are VASP's.", "check_against_measurements": {"summary": "This method failed its check, against internal photoemission from one group on 12 channels and photoemission from seven groups on silicon. Between channels, a change in the insulator's conduction edge over the channel's valence edge was 0.68 eV off (root mean square), where 0.5 was allowed and predicting no change gives 0.70. A change of insulator was 0.69 eV off for electrons, against 0.64, and 0.87 for holes, against 0.92. Without silica, both were about twice as far off as predicting no change. Against internal photoemission, the conduction edges of insulators other than silica lay 0.5 eV too low on silicon, on average, and 0.5 eV too high on germanium. Barriers for holes were 0.7 eV too high on average, and Al₂O₃'s and HfO₂'s on silicon 0.9 to 2.3 eV too high. Nine of the alloy channels weren't compared, SiGe among them. The channel's gap, which the barrier for electrons subtracts, is unchecked, as are the density, the permittivity and the bonds.", "properties": {}}, "known_limit": "Where our DFT code holds a lanthanide's 4f shell in the core, it uses pslibrary's PAW files with an added f projector. That projector was set by agreement with VASP, so a repeat in VASP isn't wholly independent.", "caveats": ["The potential feels no long-range field, and it sets where the ions near the interface end up, and so the interface's dipole. Melting eight pairs again in r²SCAN moved their mean barriers by up to 0.7 eV, and the standard errors leave that out.", "A stack has a gap if r²SCAN gives it over 0.3 eV at its one k-point. The others are averaged in, and the mean is unsound if they are the majority.", "The learned potential treated Tm as Lu. DFT has Tm with its 4f shell in the core, so the edges leave out any 4f levels.", "By our own rule, a cell is partly crystallised if its cations' strongest Bragg peak is over half a perfect crystal's. Glassy ones have 0.15 to 0.4 of it, and some lie between.", "The hybrid's gaps of these glasses can miss those of real films by about 2 eV either way. Silica's is 9.9 eV against a measured 8.9 (Afanas'ev and Stesmans, 2000)."], "against_photoemission": "This very pair wasn't compared. In the check's SiO₂ on Si, the insulator's conduction edge over the channel's valence edge is 0.11 eV below the median of 3 series of measurements (whose values span 0.2 eV), and the barrier for holes is 1.13 eV above the median of 5 series of measurements (whose values span 0.5 eV). This design may miss by another amount.", "this_stack": {"electron_barrier_ev": 2.568, "hole_barrier_ev": 4.72, "r2scan_gap_at_one_k_point_ev": 0.056}, "mean_of_all_stacks": {"electron_barrier_ev": 2.636, "hole_barrier_ev": 4.652, "percent_with_a_gap": 80.0}, "partly_crystallised": false, "strongest_bragg_peak_of_the_cations": 0.157, "mean_atom_of_the_channel_faces": {"bonds_to_insulator_anions": 2.125, "bonds_to_insulator_cations": 0.0, "bonds_along_the_face": 0.0, "share_with_under_four_bonds": 0.0}, "largest_force_left_ev_angstrom": 0.119, "quench_ps": 13.8, "structure_from_learned_potential": {"lattice_angstrom": [[10.88, 0.0, 0.0], [0.0, 10.88, 0.0], [0.0, 0.0, 31.119]], "sites_fractional": [["Si", 0.0174, 0.0183, 0.4458], ["Si", 0.2266, 0.2211, 0.4375], ["Si", 0.0279, 0.5363, 0.4376], ["Si", 0.2817, 0.7678, 0.4432], ["Si", 0.4856, 0.9885, 0.4401], ["Si", 0.7542, 0.2697, 0.4458], ["Si", 0.5116, 0.5168, 0.4334], ["Si", 0.7108, 0.7298, 0.4294], ["Si", 0.1211, 0.3741, 0.3967], ["Si", 0.3731, 0.1228, 0.3939], ["Si", 0.1269, 0.8738, 0.4002], ["Si", 0.3714, 0.6303, 0.3927], ["Si", 0.6217, 0.3681, 0.3945], ["Si", 0.8787, 0.1339, 0.4004], ["Si", 0.6189, 0.8852, 0.3906], ["Si", 0.8736, 0.627, 0.3938], ["Si", 0.9986, 0.2507, 0.3514], ["Si", 0.2466, 0.9958, 0.3513], ["Si", 0.0018, 0.7544, 0.3519], ["Si", 0.2481, 0.4984, 0.3512], ["Si", 0.4971, 0.2479, 0.35], ["Si", 0.7559, 0.008, 0.3519], ["Si", 0.4983, 0.7517, 0.3484], ["Si", 0.7499, 0.4958, 0.3508], ["Si", 0.125, 0.125, 0.3059], ["Si", 0.375, 0.375, 0.3059], ["Si", 0.125, 0.625, 0.3059], ["Si", 0.375, 0.875, 0.3059], ["Si", 0.625, 0.125, 0.3059], ["Si", 0.875, 0.375, 0.3059], ["Si", 0.625, 0.625, 0.3059], ["Si", 0.875, 0.875, 0.3059], ["Si", 0.0, 0.0, 0.2622], ["Si", 0.25, 0.25, 0.2622], ["Si", 0.0, 0.5, 0.2622], ["Si", 0.25, 0.75, 0.2622], ["Si", 0.5, 0.0, 0.2622], ["Si", 0.75, 0.25, 0.2622], ["Si", 0.5, 0.5, 0.2622], ["Si", 0.75, 0.75, 0.2622], ["Si", 0.125, 0.375, 0.2185], ["Si", 0.375, 0.125, 0.2185], ["Si", 0.125, 0.875, 0.2185], ["Si", 0.375, 0.625, 0.2185], ["Si", 0.625, 0.375, 0.2185], ["Si", 0.875, 0.125, 0.2185], ["Si", 0.625, 0.875, 0.2185], ["Si", 0.875, 0.625, 0.2185], ["Si", 0.0, 0.25, 0.1748], ["Si", 0.25, 0.0, 0.1748], ["Si", 0.0, 0.75, 0.1748], ["Si", 0.25, 0.5, 0.1748], ["Si", 0.5, 0.25, 0.1748], ["Si", 0.75, 0.0, 0.1748], ["Si", 0.5, 0.75, 0.1748], ["Si", 0.75, 0.5, 0.1748], ["Si", 0.125, 0.125, 0.1311], ["Si", 0.375, 0.375, 0.1311], ["Si", 0.125, 0.625, 0.1311], ["Si", 0.375, 0.875, 0.1311], ["Si", 0.625, 0.125, 0.1311], ["Si", 0.875, 0.375, 0.1311], ["Si", 0.625, 0.625, 0.1311], ["Si", 0.875, 0.875, 0.1311], ["Si", 0.0025, 0.9966, 0.0866], ["Si", 0.2504, 0.2506, 0.0886], ["Si", 0.9948, 0.5082, 0.0883], ["Si", 0.2534, 0.7481, 0.0888], ["Si", 0.5025, 0.9972, 0.0887], ["Si", 0.7524, 0.2455, 0.0872], ["Si", 0.5045, 0.4964, 0.0859], ["Si", 0.7535, 0.7474, 0.0852], ["Si", 0.1254, 0.383, 0.0493], ["Si", 0.382, 0.1294, 0.047], ["Si", 0.1399, 0.8795, 0.0446], ["Si", 0.3748, 0.6227, 0.0447], ["Si", 0.6355, 0.3742, 0.0419], ["Si", 0.8714, 0.1127, 0.0428], ["Si", 0.6057, 0.8527, 0.0464], ["Si", 0.8841, 0.634, 0.0384], ["Si", 0.9905, 0.2652, 0.0103], ["Si", 0.2913, 0.9841, 0.0029], ["Si", 0.0435, 0.7428, 0.9985], ["Si", 0.2273, 0.5178, 0.0024], ["Si", 0.5279, 0.2214, 0.0022], ["Si", 0.7436, 0.0589, 0.9817], ["Si", 0.4737, 0.756, 0.9964], ["Si", 0.7868, 0.4758, 0.9987], ["Si", 0.2545, 0.5965, 0.6091], ["Tm", 0.8119, 0.8839, 0.6918], ["Si", 0.191, 0.5522, 0.8353], ["O", 0.3069, 0.4741, 0.7187], ["O", 0.2336, 0.2264, 0.6634], ["O", 0.7376, 0.7994, 0.4746], ["O", 0.5659, 0.6168, 0.8421], ["O", 0.0792, 0.0436, 0.9119], ["O", 0.7144, 0.384, 0.6875], ["O", 0.7844, 0.1555, 0.9464], ["O", 0.6748, 0.9576, 0.8715], ["O", 0.5153, 0.2591, 0.5208], ["O", 0.6072, 0.9752, 0.7186], ["Si", 0.9556, 0.9864, 0.6241], ["Si", 0.7835, 0.4953, 0.6628], ["Si", 0.5136, 0.8963, 0.6863], ["Si", 0.9723, 0.2104, 0.838], ["O", 0.2925, 0.7385, 0.4933], ["O", 0.8702, 0.4136, 0.5534], ["O", 0.0689, 0.2091, 0.971], ["Tm", 0.2118, 0.8371, 0.6857], ["O", 0.419, 0.3947, 0.8943], ["Si", 0.5764, 0.7207, 0.807], ["O", 0.0454, 0.5317, 0.826], ["Si", 0.7474, 0.8733, 0.9103], ["O", 0.8479, 0.8997, 0.8152], ["O", 0.2461, 0.9815, 0.6392], ["O", 0.7631, 0.6007, 0.5207], ["Si", 0.3996, 0.4675, 0.6792], ["O", 0.625, 0.7876, 0.6778], ["O", 0.1002, 0.8323, 0.8749], ["O", 0.8306, 0.2313, 0.6014], ["O", 0.7477, 0.4967, 0.9492], ["O", 0.2289, 0.6953, 0.8279], ["Si", 0.5737, 0.0819, 0.7545], ["Si", 0.5798, 0.661, 0.6515], ["Tm", 0.2483, 0.3023, 0.5987], ["O", 0.1236, 0.1235, 0.4566], ["O", 0.7154, 0.177, 0.4848], ["O", 0.8967, 0.4424, 0.6361], ["O", 0.0796, 0.1233, 0.821], ["Si", 0.9845, 0.4479, 0.7882], ["O", 0.4852, 0.9782, 0.6441], ["O", 0.3058, 0.2727, 0.4774], ["O", 0.0847, 0.8661, 0.7892], ["O", 0.3582, 0.1376, 0.589], ["Si", 0.8079, 0.6335, 0.7501], ["O", 0.3285, 0.4772, 0.6329], ["O", 0.3825, 0.8844, 0.4429], ["O", 0.0254, 0.8262, 0.9554], ["O", 0.0851, 0.4397, 0.7498], ["Si", 0.9464, 0.8816, 0.5344], ["Tm", 0.1576, 0.629, 0.5212], ["O", 0.3353, 0.6591, 0.5684], ["O", 0.2716, 0.4741, 0.8018], ["O", 0.8971, 0.7564, 0.7489], ["O", 0.2867, 0.9363, 0.8288], ["O", 0.6112, 0.0946, 0.0026], ["O", 0.4606, 0.461, 0.4784], ["O", 0.3289, 0.4005, 0.5466], ["O", 0.6089, 0.2095, 0.7318], ["O", 0.3801, 0.8715, 0.9864], ["Tm", 0.8222, 0.3181, 0.9175], ["O", 0.8062, 0.8334, 0.549], ["O", 0.956, 0.966, 0.4903], ["O", 0.5111, 0.6742, 0.9562], ["O", 0.7207, 0.7334, 0.9049], ["O", 0.8597, 0.5205, 0.7763], ["O", 0.2772, 0.4417, 0.9613], ["Tm", 0.2224, 0.0882, 0.7775], ["Tm", 0.6066, 0.5787, 0.9073], ["O", 0.501, 0.2551, 0.9528], ["O", 0.1443, 0.6221, 0.4477], ["O", 0.9844, 0.5199, 0.4897], ["Si", 0.1584, 0.1476, 0.9361], ["O", 0.7211, 0.9245, 0.9591], ["O", 0.7978, 0.3951, 0.4712], ["O", 0.4857, 0.1574, 0.8739], ["O", 0.972, 0.865, 0.6545], ["O", 0.0329, 0.094, 0.6472], ["O", 0.6895, 0.5762, 0.633], ["O", 0.6452, 0.3506, 0.8907], ["O", 0.3925, 0.8963, 0.5727], ["O", 0.4393, 0.0677, 0.7756], ["O", 0.9058, 0.9827, 0.739], ["O", 0.0358, 0.7683, 0.5322], ["O", 0.2585, 0.2644, 0.7619], ["Si", 0.4023, 0.3495, 0.507], ["O", 0.8016, 0.0136, 0.6319], ["Si", 0.7144, 0.7428, 0.5221], ["O", 0.1317, 0.6254, 0.9863], ["O", 0.6775, 0.681, 0.7685], ["Si", 0.6099, 0.2786, 0.6852], ["Si", 0.9254, 0.3465, 0.5955], ["O", 0.8938, 0.3663, 0.9877], ["Si", 0.7253, 0.1329, 0.6087], ["O", 0.9807, 0.9764, 0.5739], ["Si", 0.1781, 0.8346, 0.831], ["Si", 0.3739, 0.0053, 0.6082], ["Si", 0.9402, 0.8843, 0.7749], ["Si", 0.2319, 0.4058, 0.7568], ["O", 0.2257, 0.2562, 0.9093], ["O", 0.233, 0.6927, 0.6468], ["O", 0.8844, 0.9184, 0.8986], ["O", 0.2107, 0.5023, 0.8839], ["Si", 0.5175, 0.2796, 0.9005], ["O", 0.4781, 0.3416, 0.6779], ["O", 0.6359, 0.1827, 0.6466], ["O", 0.4958, 0.5815, 0.6837], ["O", 0.615, 0.6215, 0.4442], ["O", 0.9404, 0.3137, 0.8014], ["O", 0.1404, 0.5431, 0.5842], ["Tm", 0.4778, 0.9968, 0.8392], ["Si", 0.6009, 0.1398, 0.5159], ["Si", 0.4487, 0.759, 0.5679], ["O", 0.2618, 0.0649, 0.9601], ["O", 0.8402, 0.1332, 0.8438], ["Si", 0.171, 0.0982, 0.6678], ["O", 0.3927, 0.8453, 0.7082], ["O", 0.0604, 0.2991, 0.591], ["Si", 0.765, 0.0132, 0.8324], ["O", 0.6555, 0.0492, 0.7979], ["O", 0.6531, 0.0993, 0.5641], ["O", 0.9796, 0.2839, 0.8827], ["O", 0.8124, 0.601, 0.6993], ["O", 0.5048, 0.7242, 0.6146], ["Si", 0.0258, 0.9057, 0.9111], ["O", 0.1721, 0.0256, 0.7141], ["Si", 0.8489, 0.4833, 0.5095], ["O", 0.5308, 0.0313, 0.4889], ["O", 0.5694, 0.7487, 0.5367], ["Si", 0.2783, 0.3968, 0.9115]]}, "structure_after_r2scan": {"lattice_angstrom": [[10.88, 0.0, 0.0], [0.0, 10.88, 0.0], [0.0, 0.0, 31.119]], "sites_fractional": [["Si", 0.0181, 0.0163, 0.4434], ["Si", 0.2254, 0.2191, 0.4351], ["Si", 0.0276, 0.5322, 0.4353], ["Si", 0.2806, 0.7653, 0.4407], ["Si", 0.4834, 0.9861, 0.4371], ["Si", 0.7524, 0.2676, 0.4428], ["Si", 0.5123, 0.5155, 0.4303], ["Si", 0.7107, 0.7295, 0.427], ["Si", 0.1194, 0.3714, 0.3953], ["Si", 0.3722, 0.1223, 0.3923], ["Si", 0.1257, 0.8719, 0.3989], ["Si", 0.3702, 0.6279, 0.3911], ["Si", 0.6211, 0.3658, 0.3925], ["Si", 0.8781, 0.1322, 0.3994], ["Si", 0.6187, 0.8843, 0.3888], ["Si", 0.8741, 0.6265, 0.393], ["Si", 0.9977, 0.2487, 0.3504], ["Si", 0.2459, 0.9944, 0.3505], ["Si", 0.0017, 0.7534, 0.351], ["Si", 0.2466, 0.4966, 0.3503], ["Si", 0.4959, 0.2467, 0.3488], ["Si", 0.7556, 0.0076, 0.3509], ["Si", 0.4972, 0.7503, 0.3477], ["Si", 0.75, 0.4955, 0.3501], ["Si", 0.125, 0.125, 0.3059], ["Si", 0.375, 0.375, 0.3059], ["Si", 0.125, 0.625, 0.3059], ["Si", 0.375, 0.875, 0.3059], ["Si", 0.625, 0.125, 0.3059], ["Si", 0.875, 0.375, 0.3059], ["Si", 0.625, 0.625, 0.3059], ["Si", 0.875, 0.875, 0.3059], ["Si", 0.0, 0.0, 0.2622], ["Si", 0.25, 0.25, 0.2622], ["Si", 0.0, 0.5, 0.2622], ["Si", 0.25, 0.75, 0.2622], ["Si", 0.5, 0.0, 0.2622], ["Si", 0.75, 0.25, 0.2622], ["Si", 0.5, 0.5, 0.2622], ["Si", 0.75, 0.75, 0.2622], ["Si", 0.125, 0.375, 0.2185], ["Si", 0.375, 0.125, 0.2185], ["Si", 0.125, 0.875, 0.2185], ["Si", 0.375, 0.625, 0.2185], ["Si", 0.625, 0.375, 0.2185], ["Si", 0.875, 0.125, 0.2185], ["Si", 0.625, 0.875, 0.2185], ["Si", 0.875, 0.625, 0.2185], ["Si", 0.0, 0.25, 0.1748], ["Si", 0.25, 0.0, 0.1748], ["Si", 0.0, 0.75, 0.1748], ["Si", 0.25, 0.5, 0.1748], ["Si", 0.5, 0.25, 0.1748], ["Si", 0.75, 0.0, 0.1748], ["Si", 0.5, 0.75, 0.1748], ["Si", 0.75, 0.5, 0.1748], ["Si", 0.125, 0.125, 0.1311], ["Si", 0.375, 0.375, 0.1311], ["Si", 0.125, 0.625, 0.1311], ["Si", 0.375, 0.875, 0.1311], ["Si", 0.625, 0.125, 0.1311], ["Si", 0.875, 0.375, 0.1311], ["Si", 0.625, 0.625, 0.1311], ["Si", 0.875, 0.875, 0.1311], ["Si", 0.0016, 0.9973, 0.0863], ["Si", 0.2497, 0.2515, 0.0883], ["Si", 0.9953, 0.5082, 0.0877], ["Si", 0.2523, 0.7488, 0.0883], ["Si", 0.502, 0.9988, 0.0885], ["Si", 0.7513, 0.2461, 0.0864], ["Si", 0.5025, 0.4978, 0.0855], ["Si", 0.753, 0.7489, 0.085], ["Si", 0.1246, 0.3823, 0.0479], ["Si", 0.3808, 0.13, 0.0467], ["Si", 0.1378, 0.88, 0.0438], ["Si", 0.3725, 0.6235, 0.0435], ["Si", 0.6317, 0.3749, 0.0409], ["Si", 0.8712, 0.113, 0.0416], ["Si", 0.6044, 0.8539, 0.0459], ["Si", 0.8835, 0.6361, 0.0378], ["Si", 0.9869, 0.2674, 0.0089], ["Si", 0.2883, 0.9861, 0.0027], ["Si", 0.0426, 0.7435, 0.9972], ["Si", 0.2246, 0.5195, 0.0015], ["Si", 0.5271, 0.2199, 0.0012], ["Si", 0.7461, 0.0609, 0.9799], ["Si", 0.4687, 0.7599, 0.9953], ["Si", 0.7826, 0.4794, 0.9991], ["Si", 0.2556, 0.594, 0.6065], ["Tm", 0.8061, 0.8846, 0.689], ["Si", 0.1886, 0.5499, 0.8331], ["O", 0.3062, 0.474, 0.7156], ["O", 0.2258, 0.2287, 0.6588], ["O", 0.7333, 0.801, 0.4721], ["O", 0.5648, 0.6113, 0.8397], ["O", 0.0781, 0.0437, 0.9101], ["O", 0.7116, 0.3804, 0.6829], ["O", 0.7852, 0.1569, 0.944], ["O", 0.6712, 0.9613, 0.8693], ["O", 0.5149, 0.2572, 0.5172], ["O", 0.597, 0.9744, 0.7157], ["Si", 0.9537, 0.982, 0.6207], ["Si", 0.7815, 0.493, 0.6593], ["Si", 0.5055, 0.8951, 0.6828], ["Si", 0.9657, 0.2103, 0.833], ["O", 0.2919, 0.7365, 0.4909], ["O", 0.8598, 0.4112, 0.55], ["O", 0.0546, 0.2198, 0.9655], ["Tm", 0.1975, 0.8359, 0.6822], ["O", 0.418, 0.3952, 0.8936], ["Si", 0.5756, 0.7171, 0.8053], ["O", 0.0432, 0.527, 0.8243], ["Si", 0.7447, 0.876, 0.908], ["O", 0.8402, 0.8971, 0.8123], ["O", 0.2409, 0.9815, 0.6355], ["O", 0.7609, 0.6004, 0.5164], ["Si", 0.4006, 0.4653, 0.6767], ["O", 0.6194, 0.7879, 0.6748], ["O", 0.0966, 0.8336, 0.8724], ["O", 0.8242, 0.2291, 0.5983], ["O", 0.7445, 0.5027, 0.9492], ["O", 0.223, 0.6939, 0.8249], ["Si", 0.5668, 0.0814, 0.7517], ["Si", 0.5779, 0.6602, 0.6486], ["Tm", 0.2404, 0.3074, 0.5943], ["O", 0.1246, 0.1204, 0.4547], ["O", 0.7147, 0.1741, 0.4818], ["O", 0.8942, 0.4401, 0.6322], ["O", 0.0722, 0.1196, 0.8174], ["Si", 0.9825, 0.4494, 0.7849], ["O", 0.4805, 0.9774, 0.6405], ["O", 0.3045, 0.2723, 0.4747], ["O", 0.0783, 0.8624, 0.7863], ["O", 0.3527, 0.1379, 0.5856], ["Si", 0.8025, 0.6312, 0.7472], ["O", 0.3324, 0.4773, 0.63], ["O", 0.3798, 0.8826, 0.4397], ["O", 0.0232, 0.8259, 0.9533], ["O", 0.0824, 0.4525, 0.746], ["Si", 0.9474, 0.8745, 0.5311], ["Tm", 0.1603, 0.6203, 0.5181], ["O", 0.3335, 0.6572, 0.5656], ["O", 0.2686, 0.4732, 0.7988], ["O", 0.8896, 0.7558, 0.7458], ["O", 0.2816, 0.9344, 0.8248], ["O", 0.6122, 0.0951, 0.0001], ["O", 0.4611, 0.4595, 0.4751], ["O", 0.3293, 0.4022, 0.5428], ["O", 0.607, 0.2073, 0.7289], ["O", 0.3769, 0.8765, 0.9832], ["Tm", 0.8243, 0.3237, 0.9175], ["O", 0.8065, 0.8301, 0.5462], ["O", 0.9565, 0.9611, 0.4875], ["O", 0.505, 0.6811, 0.9539], ["O", 0.7134, 0.737, 0.9015], ["O", 0.8565, 0.5222, 0.7748], ["O", 0.2741, 0.4431, 0.9599], ["Tm", 0.2165, 0.088, 0.7736], ["Tm", 0.6025, 0.5789, 0.9069], ["O", 0.497, 0.2511, 0.9514], ["O", 0.1465, 0.6148, 0.4452], ["O", 0.9831, 0.514, 0.4872], ["Si", 0.1516, 0.1512, 0.9348], ["O", 0.7215, 0.9267, 0.9568], ["O", 0.7932, 0.395, 0.4675], ["O", 0.484, 0.1602, 0.8716], ["O", 0.9703, 0.8643, 0.6528], ["O", 0.0278, 0.0929, 0.643], ["O", 0.6888, 0.5772, 0.6299], ["O", 0.6443, 0.3512, 0.891], ["O", 0.3885, 0.8952, 0.5696], ["O", 0.4321, 0.0712, 0.7729], ["O", 0.9006, 0.9813, 0.7365], ["O", 0.0339, 0.7589, 0.5279], ["O", 0.2438, 0.2661, 0.7573], ["Si", 0.4027, 0.3484, 0.5036], ["O", 0.7995, 0.0091, 0.6275], ["Si", 0.7128, 0.7423, 0.5193], ["O", 0.1308, 0.6269, 0.9836], ["O", 0.6701, 0.6754, 0.7649], ["Si", 0.6077, 0.2748, 0.6819], ["Si", 0.9186, 0.3438, 0.5914], ["O", 0.8885, 0.3694, 0.9877], ["Si", 0.721, 0.129, 0.6054], ["O", 0.9847, 0.9667, 0.5711], ["Si", 0.1726, 0.8334, 0.8283], ["Si", 0.3687, 0.0053, 0.6048], ["Si", 0.9338, 0.8825, 0.7724], ["Si", 0.2266, 0.4092, 0.7534], ["O", 0.2221, 0.2575, 0.9074], ["O", 0.2302, 0.6925, 0.6432], ["O", 0.8823, 0.9186, 0.8955], ["O", 0.2116, 0.5026, 0.8817], ["Si", 0.5164, 0.2799, 0.8998], ["O", 0.4756, 0.3378, 0.675], ["O", 0.6323, 0.1768, 0.6439], ["O", 0.4971, 0.5789, 0.6813], ["O", 0.6147, 0.6208, 0.441], ["O", 0.9424, 0.3116, 0.7949], ["O", 0.1444, 0.5316, 0.5825], ["Tm", 0.4726, 0.9986, 0.8371], ["Si", 0.5992, 0.1371, 0.5125], ["Si", 0.4461, 0.7584, 0.5649], ["O", 0.2514, 0.0725, 0.9618], ["O", 0.8333, 0.1344, 0.8372], ["Si", 0.166, 0.0992, 0.6634], ["O", 0.3826, 0.8444, 0.7032], ["O", 0.0523, 0.2945, 0.5847], ["Si", 0.7589, 0.0123, 0.8292], ["O", 0.6473, 0.0444, 0.7949], ["O", 0.6494, 0.0954, 0.5608], ["O", 0.9725, 0.2854, 0.8772], ["O", 0.8114, 0.5959, 0.6966], ["O", 0.5014, 0.7222, 0.6118], ["Si", 0.0231, 0.9062, 0.9093], ["O", 0.1668, 0.0275, 0.7099], ["Si", 0.8454, 0.4818, 0.506], ["O", 0.5289, 0.0288, 0.4857], ["O", 0.5679, 0.7481, 0.5342], ["Si", 0.2766, 0.3973, 0.9105]]}, "definitions": "The barrier for holes is the channel's valence edge less the insulator's, and that for electrons is the insulator's conduction edge less the channel's. By our own rule, the glass's valence edge passes over one filled level for every 20 anions, which in oxides usually puts it 0.2 to 0.7 eV under the highest, and with nitrogen can put it further. Its conduction edge passes over up to as many empty levels that are spread over fewer than ten atoms.", "run_times": ["r²SCAN and HSE06 on the channel's crystal in our DFT code (8 atoms): 26 s on 16 vCPUs (Intel Xeon).", "melt, quench and vibrations of the glass with PET-MAD, 6 runs (116 atoms): 1,670 to 2,416 s each on 4 vCPUs (AMD EPYC, Intel Xeon).", "r²SCAN relaxation of the glass in our DFT code, 6 runs (116 atoms): 146 to 759 s each on 16 vCPUs (AMD EPYC, Intel Xeon).", "levels of the glass in our DFT code, once with HSE06 and twice with dielectric-dependent PBE0, 6 runs (116 atoms): 254 to 1,258 s each on 16 vCPUs (AMD EPYC, Intel Xeon).", "melt and quench of the insulator on the channel with PET-MAD, 10 runs (220 atoms): 534 to 1,383 s each on 16 vCPUs (AMD EPYC, Intel Xeon).", "r²SCAN relaxation of the stack in our DFT code, 10 runs (220 atoms): 83 to 177 s each on 16 vCPUs (AMD EPYC, Intel Xeon)."]}